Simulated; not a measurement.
{"formula": "C10H5ClO3", "space_group": "P-1", "property": "effective masses", "method": {"name": "r²SCAN+rVV10 without spin–orbit coupling or phonons, as the bare bands' conductivity masses, averaged over each edge's carriers at 300 K", "program": "The DFT code and BoltzTraP2 26.3.1"}, "notes": ["A carrier's mass is the harmonic mean over directions.", "The distance to the next band is the least at one k-point, among the states within 0.1 eV of the edge.", "A density-of-states mass gives the effective density of states at 300 K, and can lie under the conductivity mass where a band isn't parabolic.", "Values are capped at 50 mₑ. A heavier mass is only rough, and the interpolation's noise can make it far too light.", "Coordinates of k are in the reciprocal axes of the conventional cell.", "The remaining notes are on the crystal's structure and ground state.", "In a crystal of molecules, the gap in r²SCAN+rVV10 was typically 35 to 45% narrower than by G₀W₀ in our tests."], "structure": {"cell": {"a": 3.769, "b": 5.826, "c": 18.275, "alpha": 85.66, "beta": 88.2, "gamma": 85.41}, "sites": [["C", "2i", 0.0124, 0.2396, 0.201], ["C", "2i", 0.0347, 0.3062, 0.3344], ["C", "2i", 0.0825, 0.1988, 0.0644], ["C", "2i", 0.1076, 0.3753, 0.2608], ["C", "2i", 0.1233, 0.437, 0.3899], ["C", "2i", 0.1358, 0.3263, 0.1287], ["C", "2i", 0.2728, 0.5802, 0.2452], ["C", "2i", 0.2823, 0.6428, 0.3713], ["C", "2i", 0.2998, 0.5269, 0.1201], ["C", "2i", 0.3596, 0.7188, 0.2996], ["H", "2i", 0.0794, 0.9503, 0.9255], ["H", "2i", 0.0944, 0.8524, 0.6533], ["H", "2i", 0.0697, 0.3828, 0.4468], ["H", "2i", 0.3938, 0.6004, 0.0675], ["H", "2i", 0.4924, 0.8745, 0.2848], ["O", "2i", 0.1602, 0.9313, 0.7884], ["O", "2i", 0.2069, 0.2485, 0.0033], ["O", "2i", 0.3639, 0.6549, 0.1746], ["Cl", "2i", 0.3944, 0.8066, 0.4415]], "relaxed_in": "r²SCAN+rVV10", "starting_structure": "a measured one from the Crystallography Open Database"}, "values": {"electron_mass_mₑ": 7.3, "electron_masses_by_direction_mₑ": {"at 6° from a": 3.0, "at 7° from the normal to the ac plane": 14, "normal to the ab plane": "over 50"}, "electron_density_of_states_mass_mₑ": 5.5, "effective_density_of_conduction_states_at_300_K_per_cm3": 3.2e+20, "conduction_bottom_at": "Γ", "distance_to_the_next_conduction_band_eV": 0.05, "hole_mass_mₑ": 8.1, "hole_masses_by_direction_mₑ": {"along [110]": 2.7, "at 24° from [1−10]": "over 50", "normal to the ab plane": "over 50"}, "hole_density_of_states_mass_mₑ": 13, "effective_density_of_valence_states_at_300_K_per_cm3": 1.2e+21, "valence_top_at": "near k = (0.33, 0.19, −0.4)", "distance_to_the_next_valence_band_eV": 0.25}, "ground_state": {"method": "r²SCAN+rVV10", "program": "dft", "energy_above_hull_meV_per_atom": 306, "magnetic_order": "none"}, "notes_on_the_results": {"notes": ["Electrons, whose edge lies at Γ: 2.97 mₑ at 6° from a, 13.8 at 7° from the normal to the ac plane and 270 normal to the ab plane, with a harmonic mean of 7.26. Their density-of-states mass, with all bands and valleys, is 5.49 mₑ. At the edge's own wavevector, the next band lies 0.09 eV higher. Among the states within 0.1 eV of the edge, that vertical distance falls to about 0.05 eV.", "Holes, whose edge lies at a point near k = (0.33, 0.19, −0.4): 2.73 mₑ along [110], 790 at 24° from [1−10] and 3200 normal to the ab plane, with a harmonic mean of 8.14. Their density-of-states mass, with all bands and valleys, is 13.2 mₑ. At the edge's own wavevector, the next band lies 0.43 eV lower. Among the states within 0.1 eV of the edge, that vertical distance falls to about 0.25 eV."], "on_the_method": {"known_error": "We have no test on crystals of molecules or on bands as narrow as its electrons' and holes', whose masses depend strongly on the functional, and whose real carriers often hop as small polarons."}}, "run_times": {"this_property": ["r²SCAN+rVV10 single point with band energies, 5 runs (38 atoms, 24 k-points): from 8 s (bands at 1 k-point) to 32 s (bands at 320 k-points) on 16 vCPUs, summing to 1.8 min.", "BoltzTraP2, band interpolation and Boltzmann transport (38 atoms, 6 bands, 343 irreducible k-points): 3 s on 4 vCPUs (AMD EPYC).", "Together these used 30 vCPU-minutes."]}}